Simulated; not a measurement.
{"formula": "La2Ni2SbP", "space_group": "P-6m2", "property": "band gap", "method": {"name": "HSE06, without phonons or spin–orbit coupling, but for the values that name the coupling", "program": "dft", "known_error": "In our tests HSE06 closed several narrow gaps, of up to 0.3 eV, and an optical one of 0.75 eV. A zero can also be false where the real crystal has a lower symmetry."}, "structure": {"cell": {"a": 4.204, "c": 8.474}, "sites": [["La", "2g", 0, 0, 0.2314], ["Ni", "1c", "1/3", "2/3", 0], ["Ni", "1f", "2/3", "1/3", 0.5], ["Sb", "1d", "1/3", "2/3", 0.5], ["P", "1e", "2/3", "1/3", 0]], "relaxed_in": "r²SCAN", "starting_structure": "a calculated one from the Open Quantum Materials Database"}, "values": {"band_gap_eV": 0.0, "band_gap_with_spin_orbit_eV": 0.0}, "ground_state": {"method": "r²SCAN", "program": "dft", "energy_above_hull_meV_per_atom": 77, "band_gap_eV": 0.0, "band_gap_with_spin_orbit_eV": 0.0, "magnetic_order": "none"}, "notes_on_the_results": {"notes": ["When HSE06 is made self-consistent with spin–orbit coupling, there is still no gap."]}, "run_times": {"this_property": ["HSE06 single point with band energies (6 atoms, 196 k-points, bands at 3 k-points): 27 s on 16 vCPUs (AMD EPYC).", "r²SCAN+SOC single point with band energies (6 atoms, 256 k-points, with a search for the band edges over many further k-points): 11 s on 16 vCPUs (AMD EPYC).", "HSE06+SOC single point with band energies (6 atoms, 196 k-points, bands at 2 k-points): 4.5 min on 16 vCPUs (AMD EPYC).", "Together these used 83 vCPU-minutes."]}}